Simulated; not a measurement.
{"formula": "Na4Mn2O5", "space_group": "Fddd", "property": "magnetocrystalline anisotropy and orbital moments", "method": {"name": "r²SCAN with spin–orbit coupling, in the projected form, by second variation, without the spins' canting", "program": "dft", "known_error": "Our tests hardly cover such a crystal, and so don't give its error. r²SCAN has no unique form for spins that can tilt. On 60 random magnets with small cells, in the DFT code but with older PAW data and coarser k-meshes, the spin–orbit part in its multicollinear form, which we trust less, differed from the projected form's by a median of 21%, and had the other sign for 6."}, "notes": ["Spin–orbit coupling is added to the collinear state by second variation. In r²SCAN the spin moments within atomic spheres are Mn ±3.14 μB. This calculation leaves out the U, so its moments and gap differ from the ground state's. Without spin–orbit coupling, and on a rough k-mesh, the gap is about 2.0 eV.", "None of the insulators with first-row d³ or high-spin d⁵ ions that we set against measurement had a measured anisotropy over 0.3 meV per magnetic atom. Where the calculated one was larger, PBE and r²SCAN have differed by as much as a factor of two or three.", "The anisotropy is for 0 K, and includes the dipolar energy. We haven't tested the orbital moments against measurements.", "The remaining notes are on the crystal's structure and ground state.", "In our tests on oxides, the gap in r²SCAN with a U missed measured ones by 0.5 eV on average, and was about as often too wide as too narrow.", "r²SCAN+U can choose the wrong magnetic order, or give one to a crystal that really has none."], "caution": "Some of these results are doubtful; see the notes after them.", "values": {"anisotropy_constant_MJ_per_m3": 1.13, "anisotropy_energy_meV_per_magnetic_atom": 0.46, "easy_axis": "b", "hard_axis": "a", "direction_is_clear_of_the_known_error": null, "orbital_moments_μB": {"spins along b": {"Mn": -0.02}, "spins along c": {"Mn": -0.001}}}, "structure": {"origin_choice": 2, "cell": {"a": 5.738, "b": 9.353, "c": 19.584}, "sites": [["Na", "32h", 0.1214, 0.3746, 0.4651], ["Mn", "16f", 0.125, 0.3462, 0.125], ["O", "8a", 0.125, 0.125, 0.125], ["O", "16g", 0.125, 0.125, 0.3096], ["O", "16g", 0.125, 0.125, 0.4414]], "relaxed_in": "r²SCAN+U (U = 1.7 eV on Mn)", "starting_structure": "a measured one from the Crystallography Open Database"}, "ground_state": {"method": "r²SCAN+U", "program": "dft", "energy_above_hull_meV_per_atom": 0, "magnetic_order": "antiferromagnetic"}, "notes_on_the_results": {"notes": ["In the calculated order, spins are opposed in all of the Mn–Mn pairs at 2.92 Å and in all at 4.14 Å. The real crystal's pattern can be another.", "These values may be far off, even in sign, since it is an insulator whose Mn has 4 of one spin's d orbitals, and none of the other's, over 80% full.", "The easiest direction comes out as b. Spins along c cost 0.46 meV per magnetic atom more, and along a, the hardest, 0.54. The barrier between the first two is K = 1.13 MJ/m³.", "In meV per magnetic atom, the energy along c less that along b is made of +0.48 from spin–orbit coupling in second variation and −0.01 from the dipolar fields between the atoms (without a sample's shape). Half the change in each element's spin–orbit energy is Na +0.00, Mn +0.50, O −0.03. That splits what two elements cause together equally between them, and would add up to the first part if second order were exact.", "Orbital moments are means over a site's atoms, projected on orthogonalised (Löwdin) atomic orbitals, in second variation, and positive where parallel to the atom's spin.", "The dipolar part is summed over the spin density of the run without spin–orbit coupling. It leaves out each atom's field on itself, taking an atom to be all the points that lie nearest to it. With touching spheres as the atoms, it would be +0.01 meV per magnetic atom, in place of −0.01.", "In its projected form, r²SCAN sees the spin density only along the direction that is being tested, so a tilt of the spins away from that direction has no exchange field. Symmetry lets the spins cant when they lie along some of these directions. The projected form leaves out the energy of that canting, which can exceed the whole anisotropy, and reverse its sign. Second variation in the multicollinear form, which includes canting but can also give an ion a false anisotropy, above all one of spin ½, would make the whole energy along c less that along b +0.43 meV per magnetic atom, in place of +0.46.", "The finest k-mesh has 384 points, with a smearing of 0.05 eV. The directions are compared by their free energies at that smearing. The PAW data and the cutoff, of 594 eV, are the defaults of the DFT code."]}, "run_times": {"this_property": ["r²SCAN single point (22 atoms, 48 k-points, spin-polarised): 57 s on 4 vCPUs (Intel Xeon).", "NumPy and SciPy, dipolar sum over the spin density: 33 s on 4 vCPUs (Intel Xeon).", "r²SCAN single point with force-theorem magnetic anisotropy, continued from the converged state, 3 runs (22 atoms, 48 k-points, spin-polarised): from 3.5 min to 14 min (384-point k-mesh for the non-self-consistent bands) on 4 vCPUs (Intel Xeon), summing to 25 min.", "Together these used 1.8 vCPU-hours."]}}